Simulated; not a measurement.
{"formula": "LiCe2NpS5", "space_group": "Cmc2_1", "property": "a calculation that gave no result", "of": {"calculation": "relaxation and ground state"}, "method": {"name": "r²SCAN", "program": "dft"}, "structure": {"left_out_as_possibly_compressed": true, "relaxed_in": null, "starting_structure": "a calculated one from the Alexandria database"}, "notes_on_the_results": {"notes": ["It was stopped before it finished."]}, "run_times": {"relaxation_and_ground_state": ["The learned potential PET-OMat, first guess at the structure, which DFT may not use (18 atoms): 11 s on 4 vCPUs (Intel Xeon).", "r²SCAN single point (18 atoms, 24 k-points, spin-polarised): 23 min on 4 vCPUs (Intel Xeon).", "r²SCAN single point, 42 runs (spin-polarised): from 5.4 min (18 atoms, 96 k-points, light settings) to 40 min (36 atoms, 48 k-points, light settings) on 16 vCPUs, summing to 13 h.", "r²SCAN single point, 4 runs (36 atoms, 120 k-points, spin-polarised): 43 to 85 min each on 32 vCPUs, summing to 4.2 h.", "r²SCAN relaxation, with its SCF unconverged, 14 runs (spin-polarised): from 3.8 min (18 atoms, 81 k-points) to 52 min (36 atoms, 120 k-points) on 16 vCPUs, summing to 3.8 h.", "r²SCAN relaxation, 3 runs (18 atoms, spin-polarised): from 19 min (81 k-points, 5 steps) to 43 min (120 k-points, 7 steps) on 16 vCPUs (Intel Xeon), summing to 96 min.", "r²SCAN relaxation, 12 runs (spin-polarised): from 21 min (18 atoms, 120 k-points, 6 steps) to 2.4 h (36 atoms, 120 k-points, 7 steps) on 32 vCPUs, summing to 13 h.", "r²SCAN single point, with its SCF unconverged, 10 runs (spin-polarised): from 8.2 min (18 atoms, 96 k-points, light settings) to 4.3 h (36 atoms, 120 k-points) on 16 vCPUs (Intel Xeon), summing to 7.9 h.", "r²SCAN single point, stopped by an error (36 atoms, 48 k-points, spin-polarised, light settings): 25 min on 16 vCPUs (Intel Xeon).", "Together these used 983 vCPU-hours."]}}